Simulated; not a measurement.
{"formula": "RbNaOs2O8", "space_group": "C2/m", "property": "band gap", "method": {"name": "HSE06, without phonons or spin–orbit coupling", "program": "dft", "known_error": "In our one test on a magnet of a 4d or 5d metal HSE06's gap was about 2 eV wider than the measured one, and in 44 magnetic insulators of 3d metals it missed by 0.7 eV on average."}, "notes": ["Whether the gap is direct is judged in the zone of the magnetic cell, which is twice as large as the crystal's primitive cell and folds its bands.", "Spin–orbit coupling, which is left out, may change this gap.", "An atomic sphere holds only a third to three quarters of a 4d or 5d ion's spin.", "The remaining notes are on the crystal's structure and ground state.", "The magnetic orders were compared without spin–orbit coupling, which is strong on Os, and can change which is lowest.", "r²SCAN can choose the wrong magnetic order, or give one to a crystal that really has none."], "caution": "Some of these results are doubtful; see the notes after them.", "values": {"band_gap_eV": 1.54, "gap_type": "direct", "least_direct_gap_eV": 1.54, "band_gap_with_spin_orbit_eV": null, "sizes_of_the_largest_moments_within_atomic_spheres_μB": {"Os": 0.33, "O": 0.11}}, "structure": {"cell": {"a": 10.446, "b": 5.928, "c": 7.674, "beta": 90.45}, "sites": [["Rb", "2a", 0, 0, 0], ["Na", "2c", 0, 0, 0.5], ["Os", "4i", 0.33, 0, 0.2329], ["O", "4i", 0.1727, 0, 0.3051], ["O", "4i", 0.3199, 0, 0.006], ["O", "8j", 0.0838, 0.2653, 0.6965]], "relaxed_in": "r²SCAN", "starting_structure": "a calculated one from the Alexandria database"}, "ground_state": {"method": "r²SCAN", "program": "dft", "energy_above_hull_meV_per_atom": 47, "band_gap_eV": 0.22, "band_gap_with_spin_orbit_eV": 0.22, "magnetic_order": "antiferromagnetic", "kind_of_order_is_decided_in_this_method": false}, "notes_on_the_results": {"notes": ["HSE06 can hold up moments and open a false gap in a compound of a 4d or 5d metal that is really a metal, as many ruthenates and molybdates are.", "HSE06 with spin–orbit coupling isn't set up here for magnets. The change that the coupling makes in r²SCAN would leave a gap of 1.54 eV, but what it does to this partly filled shell there needn't hold in HSE06.", "The remaining notes are on the crystal's structure and ground state.", "The crystal's relaxation began in space group P-3m1 with 12 atoms in the primitive cell, and didn't keep that symmetry.", "The magnetic order is undecided, since the lowest states are too close to rank with confidence."]}, "run_times": {"this_property": ["HSE06 single point with band energies, 2 runs (24 atoms, 24 k-points, spin-polarised): 58 s (bands at 3 k-points) and 89 s (bands at 5 k-points) on 16 vCPUs (Intel Xeon)."]}}